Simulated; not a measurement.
{"series": "Hf0.25Zr0.75O2 with 2n Al on cation sites and n anion vacancies, in a cell of 32 formula units, stress-free", "what_changes": "the number n", "about": "These values are gathered from the members' own records, and the series may have further members that aren't given here. A pair of members is compared in the methods that have both. The methods disagree on it if two put it in opposite orders, each by more than any stated margin, and it's otherwise too close to tell if one is within that margin. Signs are counted likewise. A percentage is null where the mean size is within the margin. Agreement between methods doesn't show that they're right.", "quantities": [{"quantity": "the monoclinic (P2₁/c) phase's energy over the polar phase's, in meV per formula unit", "methods_and_checks": ["DFT, from structures that the learned potential PET-MAD proposed. Each semilocal functional has its own relaxations, and any other method is a single point on those of r²SCAN+rVV10. The nearest checks against measurements follow, for r²SCAN+rVV10. The tetragonal phase's energy over the monoclinic's at 0 K, against the heats of that change in hot HfO2 and ZrO2: 28% too high on 2 values (mark 30%); the change is 98% off. This missed our marks. Whether the dopants with which one lab found a high remanent polarisation (Y, La, Sr, Ba, Nd, Sm and Er) favour polar over monoclinic HfO2, at 6.25%, more than those with a low one (Al, Ga, In, Mg, Co and Ni): 42 of 42 pairs go the right way. This met our marks. The order within either group wasn't tested. Which way HfO2's phases move with more Y, Sr, Ba, Mg or Ce, against experiment: 5 of 6 go the right way. This met our marks. The wrong one is Mg's."], "members": [{"member": "n = 0 (Zr24Hf8O64)", "r²SCAN+rVV10": -36.4, "r²SCAN": -52.9, "PBEsol": -54.5, "LDA": -41.7, "HSE06": -63.9}, {"member": "n = 1 (Zr23Hf7Al2O63)", "r²SCAN+rVV10": -30.7, "r²SCAN": -47.1, "PBEsol": -48.5, "LDA": -34.4, "HSE06": -61.1}, {"member": "n = 2 (Zr21Hf7Al4O62)", "note": "The polar phase isn't kept in r²SCAN. Its own record lists a doubt. Of two searches for the stress-free polar phase, before any neutral vacancy was added, the less distorted cell was kept, which lay 23% of the way to another phase or variant. The other, at 30%, was 29 meV per formula unit lower in r²SCAN+rVV10.", "PBEsol": -54.9, "LDA": -47.1, "HSE06": -55.8}]}, {"quantity": "the tetragonal (P4₂/nmc) phase's energy over the polar phase's, in meV per formula unit", "methods_and_checks": ["DFT, from structures that the learned potential PET-MAD proposed. Each semilocal functional has its own relaxations, and any other method is a single point on those of r²SCAN+rVV10. The nearest checks against measurements follow, for r²SCAN+rVV10. The tetragonal phase's energy over the monoclinic's at 0 K, against the heats of that change in hot HfO2 and ZrO2: 28% too high on 2 values (mark 30%); the change is 98% off. This missed our marks. Whether the dopants with which one lab found a high remanent polarisation (Y, La, Sr, Ba, Nd, Sm and Er) favour polar over monoclinic HfO2, at 6.25%, more than those with a low one (Al, Ga, In, Mg, Co and Ni): 42 of 42 pairs go the right way. This met our marks. The order within either group wasn't tested. Which way HfO2's phases move with more Y, Sr, Ba, Mg or Ce, against experiment: 5 of 6 go the right way. This met our marks. The wrong one is Mg's."], "members": [{"member": "n = 0 (Zr24Hf8O64)", "r²SCAN+rVV10": 40.3, "r²SCAN": 43.3, "PBEsol": 38.2, "LDA": 24.6, "HSE06": 42.8}, {"member": "n = 1 (Zr23Hf7Al2O63)", "note": "A cell that was begun as the Pbcn phase ended nearest to the tetragonal one, 2.4 meV per formula unit lower in r²SCAN+rVV10, and isn't counted.", "r²SCAN+rVV10": 5.1, "r²SCAN": 7.9, "PBEsol": 6.9, "LDA": -5.1, "HSE06": 9.7}, {"member": "n = 2 (Zr21Hf7Al4O62)", "note": "The polar phase isn't kept in r²SCAN. Its own record lists a doubt. Of two searches for the stress-free polar phase, before any neutral vacancy was added, the less distorted cell was kept, which lay 23% of the way to another phase or variant. The other, at 30%, was 29 meV per formula unit lower in r²SCAN+rVV10. The cell that is listed as tetragonal is so only on average. It has distorted with the cell's own period, and only 38% of the Hf and Zr that could have eight bonds keep them. An undistorted tetragonal phase would lie higher.", "PBEsol": -55.5, "LDA": -66.0, "HSE06": -57.0}]}, {"quantity": "the polar phase's gap, in eV", "methods_and_checks": ["DFT, from structures that the learned potential PET-MAD proposed. Each semilocal functional has its own relaxations, and any other method is a single point on those of r²SCAN+rVV10. The gap counts a defect's level. The nearest checks against measurements follow. The HSE06 gap, against a film of Hf0.5Zr0.5O2: 6% too high on 1 value (mark 10%). This met our marks."], "members": [{"member": "n = 0 (Zr24Hf8O64)", "r²SCAN+rVV10": 4.49, "r²SCAN": 4.48, "PBEsol": 3.95, "LDA": 3.97, "HSE06": 5.62}, {"member": "n = 1 (Zr23Hf7Al2O63)", "r²SCAN+rVV10": 4.05, "r²SCAN": 4.07, "PBEsol": 3.59, "LDA": 3.61, "HSE06": 5.17}, {"member": "n = 2 (Zr21Hf7Al4O62)", "note": "The polar phase isn't kept in r²SCAN. Its own record lists a doubt. Of two searches for the stress-free polar phase, before any neutral vacancy was added, the less distorted cell was kept, which lay 23% of the way to another phase or variant. The other, at 30%, was 29 meV per formula unit lower in r²SCAN+rVV10.", "r²SCAN+rVV10": 4.15, "PBEsol": 3.71, "LDA": 3.67, "HSE06": 5.27}], "agreement": {"margin": 0.03, "all methods": {"on_each_member's_sign": {"agree": 3, "disagree": 0}, "on_each_pair's_order": {"agree": 3, "disagree": 0}}, "PBEsol against r²SCAN+rVV10": {"on_each_member's_sign": {"agree": 3, "disagree": 0}, "on_each_pair's_order": {"agree": 3, "disagree": 0}, "mean_difference": -0.48, "mean_absolute_difference_as_percent_of_the_mean_size": 11.3, "mean_absolute_difference_in_changes_between_members_as_percent_of_their_mean_size": 22.7}, "LDA against r²SCAN+rVV10": {"on_each_member's_sign": {"agree": 3, "disagree": 0}, "on_each_pair's_order": {"agree": 3, "disagree": 0}, "mean_difference": -0.48, "mean_absolute_difference_as_percent_of_the_mean_size": 11.3, "mean_absolute_difference_in_changes_between_members_as_percent_of_their_mean_size": 18.2}, "HSE06 against r²SCAN+rVV10": {"on_each_member's_sign": {"agree": 3, "disagree": 0}, "on_each_pair's_order": {"agree": 3, "disagree": 0}, "mean_difference": 1.12, "mean_absolute_difference_as_percent_of_the_mean_size": 26.6, "mean_absolute_difference_in_changes_between_members_as_percent_of_their_mean_size": 2.3}, "r²SCAN against r²SCAN+rVV10": {"on_each_member's_sign": {"agree": 2, "disagree": 0}, "on_each_pair's_order": {"agree": 1, "disagree": 0}, "mean_difference": 0.005, "mean_absolute_difference_as_percent_of_the_mean_size": 0.4, "mean_absolute_difference_in_changes_between_members_as_percent_of_their_mean_size": 6.8}}}, {"quantity": "the barrier to uniform reversal by the tetragonal structure, in meV per formula unit", "methods_and_checks": ["DFT, from structures that the learned potential PET-MAD proposed. Each semilocal functional has its own relaxations, and any other method is a single point on those of r²SCAN+rVV10. A barrier is its top over the starting state, so it leaves out the larger climb from any lower structure on the way. Barriers have no measured values. The nearest checks against measurements follow, for r²SCAN+rVV10. The steepest slope of a uniform reversal's energy against its polarisation, on the route where it's least, against the coercive fields along c of (111) HfO2 films with Ce, Y or Zr: 7.7 times as large on 5 values (mark 50%). This missed our marks. Films switch by nuclei and moving walls."], "members": [{"member": "n = 0 (Zr24Hf8O64)", "r²SCAN+rVV10": 51.6, "r²SCAN": 50.5, "PBEsol": 49.9, "LDA": 47.3, "HSE06": 49.8}, {"member": "n = 1 (Zr23Hf7Al2O63)", "note": "Its own record lists a doubt. In r²SCAN, the reversed state of the route by the tetragonal structure relaxed to a structure nearer to the tetragonal phase. In LDA, the reversed state of the route by the tetragonal structure relaxed to a structure nearer to the tetragonal phase.", "r²SCAN+rVV10": 38.6, "PBEsol": 37.9, "HSE06": 35.0}, {"member": "n = 2 (Zr21Hf7Al4O62)", "note": "No value, as the reversed state relaxed to a structure nearer to the tetragonal phase."}], "agreement": {"margin": 2.0, "all methods": {"on_each_member's_sign": {"agree": 2, "disagree": 0}, "on_each_pair's_order": {"agree": 1, "disagree": 0}}, "PBEsol against r²SCAN+rVV10": {"on_each_member's_sign": {"agree": 2, "disagree": 0}, "on_each_pair's_order": {"agree": 1, "disagree": 0}, "mean_difference": -1.2, "mean_absolute_difference_as_percent_of_the_mean_size": 2.7, "mean_absolute_difference_in_changes_between_members_as_percent_of_their_mean_size": 7.7}, "HSE06 against r²SCAN+rVV10": {"on_each_member's_sign": {"agree": 2, "disagree": 0}, "on_each_pair's_order": {"agree": 1, "disagree": 0}, "mean_difference": -2.7, "mean_absolute_difference_as_percent_of_the_mean_size": 6.0, "mean_absolute_difference_in_changes_between_members_as_percent_of_their_mean_size": 13.8}}}, {"quantity": "the barrier to uniform reversal across the cation planes, in meV per formula unit", "methods_and_checks": ["DFT, from structures that the learned potential PET-MAD proposed. Each semilocal functional has its own relaxations, and any other method is a single point on those of r²SCAN+rVV10. A barrier is its top over the starting state, so it leaves out the larger climb from any lower structure on the way. Barriers have no measured values. The nearest checks against measurements follow, for r²SCAN+rVV10. The steepest slope of a uniform reversal's energy against its polarisation, on the route where it's least, against the coercive fields along c of (111) HfO2 films with Ce, Y or Zr: 7.7 times as large on 5 values (mark 50%). This missed our marks. Films switch by nuclei and moving walls."], "members": [{"member": "n = 0 (Zr24Hf8O64)", "r²SCAN+rVV10": 138.6, "r²SCAN": 152.0, "PBEsol": 143.6, "LDA": 139.5, "HSE06": 172.6}, {"member": "n = 1 (Zr23Hf7Al2O63)", "r²SCAN+rVV10": 133.0, "r²SCAN": 146.3, "PBEsol": 132.6, "LDA": 128.3, "HSE06": 163.8}, {"member": "n = 2 (Zr21Hf7Al4O62)", "note": "No value, as the reversed state relaxed to a structure nearer to the tetragonal phase."}], "agreement": {"margin": 2.0, "all methods": {"on_each_member's_sign": {"agree": 2, "disagree": 0}, "on_each_pair's_order": {"agree": 1, "disagree": 0}}, "r²SCAN against r²SCAN+rVV10": {"on_each_member's_sign": {"agree": 2, "disagree": 0}, "on_each_pair's_order": {"agree": 1, "disagree": 0}, "mean_difference": 13.4, "mean_absolute_difference_as_percent_of_the_mean_size": 9.8, "mean_absolute_difference_in_changes_between_members_as_percent_of_their_mean_size": 1.8}, "PBEsol against r²SCAN+rVV10": {"on_each_member's_sign": {"agree": 2, "disagree": 0}, "on_each_pair's_order": {"agree": 1, "disagree": 0}, "mean_difference": 2.3, "mean_absolute_difference_as_percent_of_the_mean_size": 2.0, "mean_absolute_difference_in_changes_between_members_as_percent_of_their_mean_size": 96.4}, "LDA against r²SCAN+rVV10": {"on_each_member's_sign": {"agree": 2, "disagree": 0}, "on_each_pair's_order": {"agree": 1, "disagree": 0}, "mean_difference": -1.9, "mean_absolute_difference_as_percent_of_the_mean_size": 2.1, "mean_absolute_difference_in_changes_between_members_as_percent_of_their_mean_size": 100.0}, "HSE06 against r²SCAN+rVV10": {"on_each_member's_sign": {"agree": 2, "disagree": 0}, "on_each_pair's_order": {"agree": 1, "disagree": 0}, "mean_difference": 32.4, "mean_absolute_difference_as_percent_of_the_mean_size": 23.9, "mean_absolute_difference_in_changes_between_members_as_percent_of_their_mean_size": 57.1}}}, {"quantity": "the barrier on the lowest free path found, in meV per formula unit", "methods_and_checks": ["DFT, from structures that the learned potential PET-MAD proposed. Each semilocal functional has its own relaxations, and any other method is a single point on those of r²SCAN+rVV10. A barrier is its top over the starting state, so it leaves out the larger climb from any lower structure on the way. On a free path the rows of atoms needn't reverse in step, so its barrier depends on the cell's size. The main method is r²SCAN+rVV10. The other methods have only the saddle that is highest in the main one. Barriers have no measured values. The nearest checks against measurements follow, for r²SCAN+rVV10. The steepest slope of a uniform reversal's energy against its polarisation, on the route where it's least, against the coercive fields along c of (111) HfO2 films with Ce, Y or Zr: 7.7 times as large on 5 values (mark 50%). This missed our marks. Films switch by nuclei and moving walls."], "members": [{"member": "n = 0 (Zr24Hf8O64)", "note": "Its rows are in step at its top.", "r²SCAN+rVV10": 51.1, "r²SCAN": 50.1, "PBEsol": 49.3, "LDA": 45.7, "HSE06": 49.4}, {"member": "n = 1 (Zr23Hf7Al2O63)", "r²SCAN+rVV10": 27.6, "r²SCAN": 25.7, "PBEsol": 27.7, "LDA": 29.6, "HSE06": 25.1}, {"member": "n = 2 (Zr21Hf7Al4O62)", "note": "No value, for a reason that its own record gives."}], "agreement": {"margin": 2.0, "all methods": {"on_each_member's_sign": {"agree": 2, "disagree": 0}, "on_each_pair's_order": {"agree": 1, "disagree": 0}}, "r²SCAN against r²SCAN+rVV10": {"on_each_member's_sign": {"agree": 2, "disagree": 0}, "on_each_pair's_order": {"agree": 1, "disagree": 0}, "mean_difference": -1.45, "mean_absolute_difference_as_percent_of_the_mean_size": 3.7, "mean_absolute_difference_in_changes_between_members_as_percent_of_their_mean_size": 3.8}, "PBEsol against r²SCAN+rVV10": {"on_each_member's_sign": {"agree": 2, "disagree": 0}, "on_each_pair's_order": {"agree": 1, "disagree": 0}, "mean_difference": -0.85, "mean_absolute_difference_as_percent_of_the_mean_size": 2.4, "mean_absolute_difference_in_changes_between_members_as_percent_of_their_mean_size": 8.1}, "LDA against r²SCAN+rVV10": {"on_each_member's_sign": {"agree": 2, "disagree": 0}, "on_each_pair's_order": {"agree": 1, "disagree": 0}, "mean_difference": -1.7, "mean_absolute_difference_as_percent_of_the_mean_size": 9.4, "mean_absolute_difference_in_changes_between_members_as_percent_of_their_mean_size": 31.5}, "HSE06 against r²SCAN+rVV10": {"on_each_member's_sign": {"agree": 2, "disagree": 0}, "on_each_pair's_order": {"agree": 1, "disagree": 0}, "mean_difference": -2.1, "mean_absolute_difference_as_percent_of_the_mean_size": 5.3, "mean_absolute_difference_in_changes_between_members_as_percent_of_their_mean_size": 3.4}}}, {"quantity": "the polarisation that reverses by the tetragonal structure, in μC/cm²", "methods_and_checks": ["DFT, from structures that the learned potential PET-MAD proposed. Each semilocal functional has its own relaxations, and any other method is a single point on those of r²SCAN+rVV10. The nearest checks against measurements follow, for r²SCAN+rVV10. The polarisation by the tetragonal route, against spontaneous ones inferred from Y-doped HfO2 films: 12% off on 3 values (mark 20%). This met our marks. That polarisation, against √3 times the remanent one of (111) HfO2 films with Ce, Y or Zr: 2.1 times as large on 5 values (mark 20%); the changes are 46% off; 2 of 2 go the right way. This missed our marks. A remanent value counts only the part of a film that is polar and switches."], "members": [{"member": "n = 0 (Zr24Hf8O64)", "r²SCAN+rVV10": 53.7, "r²SCAN": 51.8, "PBEsol": 54.4, "LDA": 56.5}, {"member": "n = 1 (Zr23Hf7Al2O63)", "note": "Its own record lists a doubt. In r²SCAN, the reversed state of the route by the tetragonal structure relaxed to a structure nearer to the tetragonal phase. In LDA, the reversed state of the route by the tetragonal structure relaxed to a structure nearer to the tetragonal phase.", "r²SCAN+rVV10": 39.3, "PBEsol": 42.7}, {"member": "n = 2 (Zr21Hf7Al4O62)", "note": "No value, as the reversed state relaxed to a structure nearer to the tetragonal phase."}], "agreement": {"margin": 0.3, "all methods": {"on_each_member's_sign": {"agree": 2, "disagree": 0}, "on_each_pair's_order": {"agree": 1, "disagree": 0}}, "PBEsol against r²SCAN+rVV10": {"on_each_member's_sign": {"agree": 2, "disagree": 0}, "on_each_pair's_order": {"agree": 1, "disagree": 0}, "mean_difference": 2.05, "mean_absolute_difference_as_percent_of_the_mean_size": 4.4, "mean_absolute_difference_in_changes_between_members_as_percent_of_their_mean_size": 18.8}}}, {"quantity": "the polarisation that reverses across the cation planes, in μC/cm²", "methods_and_checks": ["DFT, from structures that the learned potential PET-MAD proposed. Each semilocal functional has its own relaxations, and any other method is a single point on those of r²SCAN+rVV10. The nearest checks against measurements follow, for r²SCAN+rVV10. The polarisation by the tetragonal route, against spontaneous ones inferred from Y-doped HfO2 films: 12% off on 3 values (mark 20%). This met our marks. That polarisation, against √3 times the remanent one of (111) HfO2 films with Ce, Y or Zr: 2.1 times as large on 5 values (mark 20%); the changes are 46% off; 2 of 2 go the right way. This missed our marks. A remanent value counts only the part of a film that is polar and switches."], "members": [{"member": "n = 0 (Zr24Hf8O64)", "r²SCAN+rVV10": 66.9, "r²SCAN": 68.2, "PBEsol": 66.6, "LDA": 66.4}, {"member": "n = 1 (Zr23Hf7Al2O63)", "r²SCAN+rVV10": 73.7, "r²SCAN": 75.1, "PBEsol": 72.1, "LDA": 72.1}, {"member": "n = 2 (Zr21Hf7Al4O62)", "note": "No value, as the reversed state relaxed to a structure nearer to the tetragonal phase."}], "agreement": {"margin": 0.3, "all methods": {"on_each_member's_sign": {"agree": 2, "disagree": 0}, "on_each_pair's_order": {"agree": 1, "disagree": 0}}, "r²SCAN against r²SCAN+rVV10": {"on_each_member's_sign": {"agree": 2, "disagree": 0}, "on_each_pair's_order": {"agree": 1, "disagree": 0}, "mean_difference": 1.35, "mean_absolute_difference_as_percent_of_the_mean_size": 1.9, "mean_absolute_difference_in_changes_between_members_as_percent_of_their_mean_size": 1.5}, "PBEsol against r²SCAN+rVV10": {"on_each_member's_sign": {"agree": 2, "disagree": 0}, "on_each_pair's_order": {"agree": 1, "disagree": 0}, "mean_difference": -0.95, "mean_absolute_difference_as_percent_of_the_mean_size": 1.4, "mean_absolute_difference_in_changes_between_members_as_percent_of_their_mean_size": 19.1}, "LDA against r²SCAN+rVV10": {"on_each_member's_sign": {"agree": 2, "disagree": 0}, "on_each_pair's_order": {"agree": 1, "disagree": 0}, "mean_difference": -1.05, "mean_absolute_difference_as_percent_of_the_mean_size": 1.5, "mean_absolute_difference_in_changes_between_members_as_percent_of_their_mean_size": 16.2}}}]}